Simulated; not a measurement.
{"property": "capture of carriers at a defect's level", "host": "β-Si₃N₄", "formula": "Si3N4", "space_group": "P6_3/m", "defect": "an interstitial O next to an interstitial O", "symbol": "O_i–O_i", "level": "(-2/-3)", "method": "Every value is calculated by DFT, and not measured, in our plane-wave PAW DFT code. Each is under its method's name: the screened hybrid HSE06; DD-r²SCAN, which is r²SCAN with a share of 1/ε∞ = 0.248 of unscreened exact exchange; the middle-range hybrid HISS; or plain r²SCAN, whose gap is too narrow. The cell has 168 sites, on r²SCAN's lattice, with one mean-value k-point and smooth cutoffs centred on 510 eV (HSE06 and HISS) and 540 eV (DD-r²SCAN and r²SCAN). Each charge's start came from a search of many sites, shapes and spins in r²SCAN and HSE06, on an earlier build. HSE06 relaxed those starts. To find two states that a downhill path joins, one charge's structure is then given the other charge and relaxed. Each method relaxed both states at those spins, and followed each along the line through the minima, with closed shells kept unpolarised. Lower electronic states were searched for at both minima's structures, and not at the other points. The points take a looser SCF tolerance than the default, which moved a test's energy by under 0.2 meV. Where the carrier leaves its orbital on the defect, the difference of the two curves is extended as a straight line. Levels have Kumagai and Oba's correction (Phys. Rev. B 89, 195205), and count from that method's own band edges. The ions beyond the cell are added, as a second vibration that a point charge displaces, to the relaxation energies, Huang–Rhys factors, light, barriers and cross-sections. Cross-sections follow Alkauskas, Yan and Van de Walle (Phys. Rev. B 90, 075202), on each method's anharmonic curves. All take HSE06's electron–phonon coupling with the bands within 26 meV of the edge, uncorrected for the cell's charge, and a point charge's Sommerfeld factor at HSE06's harmonic mean mass. That analysis is by our own code. There is no spin–orbit coupling, dispersion term, vibrational entropy or narrowing of the gap by vibrations.", "lab_check": {"result": "This kind missed most of the marks that were set before it was compared with measurements. Only its levels passed. The figures are HSE06's, mostly for Si, Ge and GaN, and no gate oxide or silicon nitride was checked.", "levels": "Passed in HSE06 and DD-r²SCAN, and missed in the other two. 55 of 57 were found, and missed by 0.13 eV on average (10% of the gap), and by up to 0.67. DD-r²SCAN's missed by 0.13, HISS's by 0.18 and r²SCAN's by 0.28. Differences within a host missed by 0.14 eV, which is 90% of their mean size, though those over 0.2 eV had the right sign in 93% of pairs. The only three in oxides (Ga₂O₃ and ZnO) were all about 0.4 eV too shallow (34 to 71% of their depth). HSE06's gaps of GaN and AlN are 8% too narrow, and the other hybrids' 5 to 16% too wide. Oxides' gaps may be further off.", "relaxation_energies": "Missed. 20 were too large by 0.17 eV on average (53% of the measured mean), as an offset and not a factor, and the other hybrids' were larger still. In GaN about 0.07 eV of that comes from how the measured ones are defined. Changes within a host were good to 28%, and those over 0.1 eV had the right sign in 96% of pairs. Ten phonon energies were 37% too low, largely as they leave out the ions beyond the cell.", "light": "Missed. All 16 energies were too low, by 0.45 eV on average (17%; DD-r²SCAN's missed by 12% and HISS's by 11%) and by up to 1.3 in ZnO, though changes over 0.2 eV within a host all had the right sign. Ten widths in GaN were within 11% on average, but their order was unreliable.", "cross_sections": "Missed badly. 30 of 44 got a value. The 16 that release under three times their relaxation energy were off by a median factor of 10, and by up to 10⁵. The other 14 were off by a median factor of about 6,000, and by up to 10¹⁰ or more, nearly all too low, as were all 7 at attractive centres.", "barriers": "Missed. The cross-sections' own had a value for only 11, which missed by 0.02 eV on average, or as much as their size. Of the 16 classical barriers on the curves, 8 were under 0.1 eV, and the rest were 0.12 to 2.3 eV. So a high barrier or a small cross-section here doesn't show that the real capture is slow."}, "known_error": "A random sample, of 69 levels of 25 defects, was repeated in HSE06 in a cell about twice as large, at one k-point. In gaps over 2 eV the levels moved by 0.3% of the gap on average, the relaxation energies by 1.5% of their mean and the barriers by 5% of theirs. In narrower gaps those were 1.3%, 7% and 27%, the last mostly in a few cases. Cross-sections typically moved under twofold, but at worst by over 10⁵ (in Ge). By the later, fuller set of those repeats, about one in nine distances between the minima, and one in seven Huang–Rhys factors, moved by 10% or more. Searching 26 crossings in all coordinates changed their barriers by about 20% of their mean, and lowered 5 by over 0.1 eV. In a small cell, VASP's HSE06 repeated 172 sums of the two relaxation energies to 0.3% of their mean in the wider gaps, and to 0.5% in the narrower. In one more it ended in another electronic state, and was 55% higher. A barrier that rests on an extended curve is rough. Searching 61 defects again, with three times the random moves, found a lower state at 7 of their 183 stable charges (4%).", "definitions": "Q is the mass-weighted distance along the straight line from the higher charge's minimum (x = 0) to the lower's (x = 1). A charge's relaxation energy is its energy at the other's structure above its own minimum. Its phonon energy is from the cell's curvature along Q about that minimum, and its Huang–Rhys factor counts the phonons in its relaxation. A barrier on the curves is the least classical energy at which the two states meet, with the carrier at its band's edge. Tunnelling or a crossing off the line can make a real activation energy far lower, and a repulsive centre's field adds to it. Marcus's is (released − λ)²/4λ, for the mean relaxation energy λ, where the two are within twofold. A capture is inverted if it releases more than the final charge's relaxation energy. Light's energies are vertical ones, between the level and that band's edge. They're given where they lie in the gap and both charges keep the carrier on the defect, and don't show that it glows. A width is at half height, for a Gaussian. It takes one vibration along the line for all those in the cell, and so is narrower than they would give wherever soft and stiff ones both take part. A cross-section is for direct capture by many phonons alone, into one final structure, and is the coefficient over √(3kT/m), with the density-of-states mass. It leaves out capture through excited or hydrogen-like states, other vibrations, Auger capture and light, so a real one can be far larger. The carrier is taken to be in its band, though many oxides trap holes by themselves. A host's atom between the sites, with an empty site beside it, has sometimes just swung aside by about 1 Å, with its bonds whole. A small v is a vacancy.", "notes_with_values_in_HSE06_unless_they_name_another_method": ["Some of these results are doubtful; see the notes after them."], "band_gap_eV": {"HSE06": 5.77, "DD-r²SCAN": 6.95, "HISS": 6.62, "r²SCAN": 4.99}, "level_above_valence_band_eV": {"HSE06": 3.39, "DD-r²SCAN": 3.8, "HISS": 3.97, "r²SCAN": 2.54}, "distance_between_the_minima_u½Å": {"HSE06": 3.94, "DD-r²SCAN": 4.12, "HISS": 4.11, "r²SCAN": 3.88}, "longest_move_of_an_atom_Å": {"HSE06": 0.54, "DD-r²SCAN": 0.5, "HISS": 0.53, "r²SCAN": 0.5}, "part_of_each_relaxation_energy_from_ions_beyond_the_cell_eV": 0.21, "states": [{"charge": -2, "net_spin_μB": 0, "structure_in_HSE06": "One Si lies between the sites, with 2 O at 1.55 to 1.67 Å and 2 N at 1.73 to 1.75 Å. One O lies between the sites, with 1 Si at 1.55 Å. One O lies between the sites, with 1 N at 1.47 Å and 1 Si at 1.67 Å. A 4-fold site of Si is empty, 1.59 Å from the Si, 3.12 Å from the O and 2.19 Å from the O.", "relaxation_energy_eV": {"HSE06": 2.43, "DD-r²SCAN": 2.64, "HISS": 3.03, "r²SCAN": 1.75}, "phonon_energy_meV": {"HSE06": 61, "DD-r²SCAN": 59, "HISS": 64, "r²SCAN": 56}, "Huang_Rhys_factor": {"HSE06": 38.0, "DD-r²SCAN": 43.0, "HISS": 45.0, "r²SCAN": 29.0}}, {"charge": -3, "net_spin_μB": 1, "structure_in_HSE06": "One Si lies between the sites, with 2 O at 1.59 to 1.62 Å and 2 N at 1.74 to 1.76 Å. One O lies between the sites, with 2 Si at 1.59 to 1.92 Å. One O lies between the sites, with 2 Si at 1.62 to 1.82 Å. A 4-fold site of Si is empty, 1.77 Å from the Si, 3.32 Å from the O and 2.35 Å from the O.", "relaxation_is_a_rough_one_from_an_extended_curve_in": "HSE06, DD-r²SCAN, HISS and r²SCAN", "relaxation_energy_eV": {"HSE06": 3.99, "DD-r²SCAN": 4.25, "HISS": 4.47, "r²SCAN": 3.71}, "phonon_energy_meV": {"HSE06": 40, "DD-r²SCAN": 42, "HISS": 43, "r²SCAN": 39}, "Huang_Rhys_factor": {"HSE06": 96.0, "DD-r²SCAN": 99.0, "HISS": 100.0, "r²SCAN": 92.0}}], "electron_capture": {"reaction": "O_i–O_i(-2) + e⁻ → O_i–O_i(-3)", "centre": "repulsive", "energy_released_eV": {"HSE06": 2.38, "DD-r²SCAN": 3.15, "HISS": 2.66, "r²SCAN": 2.45}, "barrier_rests_on_an_extended_curve_in": "DD-r²SCAN and r²SCAN", "barrier_on_the_curves_eV": {"DD-r²SCAN": 0.09}, "Marcus's_barrier_eV": {"HSE06": 0.05, "DD-r²SCAN": 0.01, "HISS": 0.08}, "absorbed_light_that_frees_the_carrier_eV": {"HSE06": 4.81, "DD-r²SCAN": 5.79, "HISS": 5.68, "r²SCAN": 4.2}, "no_cross_section": "No usable electron–phonon coupling was obtained."}, "hole_capture": {"reaction": "O_i–O_i(-3) + h⁺ → O_i–O_i(-2)", "centre": "attractive", "energy_released_eV": {"HSE06": 3.39, "DD-r²SCAN": 3.8, "HISS": 3.97, "r²SCAN": 2.54}, "barrier_on_the_curves_eV": {"HSE06": "not found, as the level stops moving", "DD-r²SCAN": "not found, as the level stops moving", "HISS": "not found, as the level stops moving", "r²SCAN": "not found, as the level stops moving"}, "Marcus's_barrier_eV": {"HSE06": 0.0, "DD-r²SCAN": 0.01, "HISS": 0.0}, "emitted_light_eV": {"HSE06": 0.96, "DD-r²SCAN": 1.17, "HISS": 0.94, "r²SCAN": 0.79}, "its_width_at_0_K_eV": {"HISS": 0.49}, "no_cross_section": "No usable electron–phonon coupling was obtained."}, "agreement_between_methods": {"the_level_lies": {"in the gap's upper half": "HSE06, DD-r²SCAN, HISS and r²SCAN"}, "the_electron's_capture_is": {"not inverted": "HSE06, DD-r²SCAN, HISS and r²SCAN"}, "the_hole's_capture_is": {"inverted": "HSE06, DD-r²SCAN, HISS and r²SCAN"}, "range_of_λ_among_the_hybrids_as_percent_of_its_mean": 16}, "atoms_in_HSE06": {"orbital_that_takes_the_carrier": "By Löwdin's projections at x = 0.4 and one k-point, which can make like atoms differ, it has 49% on N1 (mostly p) and 35% on O2 (mostly p), and 1% on the half of the atoms that is furthest from the defect.", "bonds_and_near_distances_that_change_most_Å_from_-2_to_-3": ["N1–O2 1.474 → 2.156", "Si3–O1 2.350 → 1.919", "Si2–O2 2.193 → 1.817", "Si3–N7 1.782 → 1.952", "Si2–N6 1.711 → 1.831", "Si2–N5 1.756 → 1.821"], "columns": "atom | place at x = 0, in Å from the defect's middle | move to x = 1, in Å | moments at x = 0 and 1, in μB | Bader charges likewise", "nearest_atoms": ["Si1 | 0.02 0.10 0.33 | 0.14 -0.14 0.01 | 0.00 0.01 | 3.23 3.23", "O1 | 1.31 -0.45 0.99 | 0.09 -0.12 0.19 | 0.00 0.01 | -1.61 -1.66", "O2 | 0.07 -0.36 -1.28 | 0.11 -0.26 0.11 | 0.00 0.20 | -1.07 -1.55", "N1 | -1.35 -0.38 -1.66 | -0.53 0.01 -0.10 | 0.00 0.58 | -1.42 -1.75", "N2 | 0.12 1.81 0.05 | 0.09 -0.13 0.00 | 0.00 0.00 | -2.40 -2.40", "N3 | -1.29 -0.33 1.41 | 0.09 -0.04 0.01 | 0.00 0.00 | -2.39 -2.39", "N4 | -2.87 1.80 -0.06 | -0.01 0.02 0.01 | 0.00 0.00 | -2.31 -2.30", "Si2 | -1.23 -2.11 -1.53 | 0.14 0.24 0.04 | 0.00 0.02 | 3.19 3.21", "Si3 | 3.34 -1.56 1.39 | -0.24 0.12 -0.02 | 0.00 0.00 | 3.19 3.19", "Si4 | -1.43 0.72 -2.99 | -0.05 0.00 0.01 | 0.00 0.05 | 3.19 3.18", "N5 | -0.43 -2.57 -0.04 | 0.00 -0.09 0.05 | 0.00 0.00 | -2.38 -2.37", "N6 | -2.83 -2.70 -1.51 | 0.10 0.02 0.03 | 0.00 0.01 | -2.40 -2.37", "N7 | 4.78 -2.62 1.42 | -0.08 0.06 -0.01 | 0.00 0.00 | -2.38 -2.34", "N8 | -4.16 -0.67 -2.95 | -0.06 0.01 -0.03 | 0.00 0.06 | -2.39 -2.37"]}, "curves_in_HSE06": {"columns": "x | Q in u½Å | the cell's energy in eV above its own minimum, of O_i–O_i(-2) | of O_i–O_i(-3). Brackets mark a point that the curve leaves out, as one charge's electrons are changing their state there or before it, and a dash one that wasn't obtained.", "points": ["-0.48 | -1.90 | 2.653 | –", "-0.38 | -1.49 | 1.445 | –", "-0.27 | -1.05 | 0.633 | –", "-0.17 | -0.67 | 0.229 | (3.744)", "0.00 | 0.00 | 0.000 | (3.437)", "0.20 | 0.79 | 0.217 | 2.366", "0.40 | 1.58 | 0.710 | 1.259", "0.60 | 2.37 | 1.306 | 0.523", "0.80 | 3.16 | 1.847 | 0.123", "1.00 | 3.94 | 2.222 | 0.000", "1.21 | 4.78 | 2.551 | 0.127", "1.46 | 5.74 | 3.127 | 0.648", "1.64 | 6.49 | (3.928) | 1.465", "1.82 | 7.16 | – | 2.638"]}, "host_crystal": {"primitive_cell_Å": ["0.0000 0.0000 -2.9061", "3.8027 -6.5865 0.0000", "-7.6055 0.0000 0.0000"], "supercell_matrix": [[0, 2, 1], [0, 1, -1], [-4, -1, 0]], "nearest_image_Å": 13.2, "means_over_directions_in_r²SCAN": {"optical_permittivity": 4.02, "static_permittivity": 7.75, "mean_longitudinal_optical_phonon_meV": 130}, "masses_of_one_band_and_valley_in_HSE06": {"electron": {"density_of_states": 0.71, "harmonic_mean": 0.47}, "hole": {"density_of_states": 1.0, "harmonic_mean": 0.96}}}, "notes_on_the_results": {"notes_with_values_in_HSE06_unless_they_name_another_method": ["This O_i–O_i(-2) lies 1.69 eV above the lowest that was found at that charge, and so is metastable. The level between the two charges' lowest states is at 5.08 eV from the valence band's edge.", "At the other charge's structure O_i–O_i(-2) has a lower electronic state than the one whose values are given: by 0.62 eV in HSE06 (net spin 2 μB), 0.96 eV in DD-r²SCAN (net spin 2 μB), 1.06 eV in HISS (net spin 2 μB) and 0.38 eV in r²SCAN (net spin 2 μB).", "O_i–O_i(-3) is never the lowest charge (a negative U), by at least 1.10 eV: -2 and -4 are equal at 3.98 eV from the valence band's edge.", "In the search for starts this pair at -3 lay above its separated parts at every Fermi level, so there it isn't bound, and would last only while they can't move.", "In HSE06, DD-r²SCAN, HISS and r²SCAN the level stops moving along the line before it reaches the valence band. An excited state, which an extended curve may follow, or other motions could still take it there, so this doesn't show that holes are captured slowly."]}, "run_times": ["HSE06 relaxation and search for lower electronic states in our DFT code, 4 runs (170 atoms): 17 to 30 s each on one H100.", "HSE06 in our DFT code: both charges' relaxations, the points of both curves, and the searches for lower electronic states (170 atoms): 152 s on one H100.", "HSE06 relaxation of the perfect supercell, and band edges in the primitive cell, in our DFT code (168 atoms): 12 s on one H200.", "HSE06 electron–phonon couplings with the band edges in our DFT code (170 atoms): 62 s on one H100.", "DD-r²SCAN in our DFT code: both charges' relaxations, the points of both curves, and the searches for lower electronic states (170 atoms): 215 s on one H100.", "DD-r²SCAN relaxation of the perfect supercell, and band edges in the primitive cell, in our DFT code (168 atoms): 16 s on one H200.", "HISS in our DFT code: both charges' relaxations, the points of both curves, and the searches for lower electronic states (170 atoms): 226 s on one H100.", "HISS relaxation of the perfect supercell, and band edges in the primitive cell, in our DFT code (168 atoms): 27 s on one H200.", "r²SCAN in our DFT code: both charges' relaxations, the points of both curves, and the searches for lower electronic states (170 atoms): 872 s on 32 vCPUs (AMD EPYC 9755).", "r²SCAN relaxation of the perfect supercell, and band edges in the primitive cell, in our DFT code (168 atoms): 9 s on 32 vCPUs (AMD EPYC)."]}